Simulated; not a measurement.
{"material": "amorphous Hf₄₆Al₂₅Zr₁₇Si₁₂ oxide", "nominal_atomic_percent": {"Al": 8.7, "Hf": 16.0, "O": 65.22, "Si": 4.17, "Zr": 5.91}, "how_its_cells_were_made": "The learned potential PET-MAD-S 1.6 cooled 6 melts of about 100 atoms (starting temperature 4000 to 4500 K) at 89 to 98 K/ps, with its pressure corrected to DFT's, to 45% of their starting temperature, and then to 300 K in a few ps. VASP, in r²SCAN+rVV10 without spin, then relaxed each glass's atoms and volume at 0 K. Springs kept the hot anions from pairing. So fast a quench leaves more disorder than a real glass has, and the composition may really crystallise or unmix.", "cell": "Number 4 of 6. One cell's values scatter about the glass's.", "atoms_in_the_cell": {"Al": 8, "Hf": 16, "O": 66, "Si": 5, "Zr": 6}, "structure": {"method": "A learned potential's quench, last relaxed in r²SCAN+rVV10 by our DFT code.", "cubic_cell_side_angstrom": 10.525, "positions_angstrom": {"Al": [[8.51, 4.47, 6.28], [8.23, 1.67, 10.0], [0.63, 6.67, 8.62], [6.86, 5.95, 1.34], [6.56, 9.51, 4.95], [3.29, 1.87, 8.58], [9.12, 0.31, 4.67], [2.14, 7.27, 6.5]], "Hf": [[0.26, 3.14, 9.86], [5.72, 10.34, 9.83], [3.56, 10.39, 6.48], [5.27, 7.87, 7.54], [9.7, 8.0, 6.27], [0.14, 1.98, 2.16], [4.99, 3.14, 0.65], [6.41, 1.28, 6.9], [2.65, 0.32, 1.13], [9.39, 9.39, 1.54], [6.77, 6.69, 4.58], [6.94, 0.93, 2.21], [1.24, 9.12, 3.82], [0.78, 5.15, 5.1], [5.65, 4.62, 7.21], [3.52, 2.16, 4.01]], "O": [[6.52, 1.76, 0.36], [0.64, 5.05, 9.39], [2.08, 9.34, 10.47], [0.57, 10.34, 2.27], [1.31, 6.52, 0.87], [9.03, 7.47, 0.79], [8.55, 3.52, 10.01], [6.54, 6.6, 6.66], [6.59, 8.66, 8.88], [3.51, 4.12, 3.45], [4.05, 3.45, 7.71], [9.5, 5.99, 5.78], [2.83, 5.77, 5.46], [10.02, 3.58, 6.19], [7.59, 0.45, 5.48], [1.13, 1.52, 0.36], [5.54, 4.83, 1.5], [2.18, 1.72, 2.65], [4.7, 10.05, 1.04], [7.68, 4.76, 4.64], [8.24, 5.15, 2.1], [9.02, 1.27, 1.09], [9.9, 9.53, 10.07], [7.9, 8.26, 5.11], [4.23, 8.87, 9.12], [3.76, 1.61, 10.32], [7.8, 2.62, 3.04], [6.02, 3.91, 9.34], [10.33, 7.96, 2.83], [5.26, 5.14, 5.14], [1.36, 5.78, 7.19], [1.4, 5.65, 3.19], [2.93, 9.24, 2.69], [9.97, 4.26, 3.62], [0.92, 8.3, 7.53], [4.62, 1.48, 5.58], [3.88, 7.4, 0.78], [7.34, 9.82, 0.69], [5.67, 9.72, 6.51], [8.45, 10.32, 3.12], [9.45, 6.93, 8.32], [6.95, 3.13, 6.49], [0.09, 1.06, 6.63], [5.37, 8.1, 4.6], [3.3, 4.37, 0.1], [3.97, 6.59, 3.21], [0.2, 3.78, 1.26], [2.35, 7.0, 9.18], [7.82, 4.89, 7.86], [1.87, 2.95, 8.66], [1.03, 7.46, 5.12], [2.43, 0.09, 4.89], [9.08, 9.39, 7.64], [10.17, 1.69, 4.25], [10.23, 9.58, 5.08], [5.89, 10.15, 3.41], [1.72, 3.04, 5.21], [9.77, 1.56, 9.03], [4.42, 6.04, 8.04], [2.3, 0.46, 7.92], [4.95, 2.05, 2.46], [4.76, 0.87, 8.13], [7.31, 6.03, 10.15], [6.56, 7.21, 2.51], [3.5, 8.34, 6.55], [7.25, 0.88, 8.7]], "Si": [[0.34, 2.27, 5.65], [7.51, 4.6, 9.41], [3.9, 5.43, 4.34], [8.37, 4.07, 3.34], [3.09, 8.15, 10.05]], "Zr": [[0.21, 10.42, 8.33], [2.73, 4.84, 8.66], [8.46, 8.19, 9.44], [2.9, 5.7, 1.65], [10.3, 6.07, 1.95], [4.83, 8.53, 2.56]]}}, "density": {"method": "The volume that VASP's r²SCAN+rVV10 gave after the learned potential's quench.", "known_error": "It was 4% from the measured density (root mean square) in 45 oxide glasses and dense films.", "g_per_cm3": 6.86}, "thermal_conductivity": {"method": "Calculated by the harmonic theory of Allen and Feldman, in r²SCAN+rVV10 without spin, by our plane-wave PAW DFT code. That relaxed the cell's atoms again at its volume, to 0.003 eV/Å, and found its force constants by perturbation theory, at 500 eV and Γ. They were interpolated to 4×4×4 wavevectors, with the long-ranged forces of the Born charges. A mode's diffusivity sums its couplings to the others by the heat flux, and we gave that sum's delta function a Gaussian's standard deviation of 1.3 meV, which is four spacings of the lower half of the modes. The modes have Bose–Einstein statistics, and the structure is frozen at every temperature. Anharmonicity, the long free paths of sound waves, any electrons' heat and a film's interfaces are left out.", "known_error": "It usually reads low, and it failed its check on films. For about 55 bulk oxide glasses at room temperature, it gave a median 0.8 of the measured value, and 0.65 to 1.1 for eight in ten. About a quarter of those were measured as diffusivities, which we multiplied by our own heat capacities. For 19 oxide and nitride films the median was 0.8 too, but that range was 0.5 to 1.6, and it predicted the changes between one laboratory's films no better than assuming none. In–Zn and In–Ga–Zn oxides read 0.45 to 0.75, and no oxide of Hf or Zr could be checked. Other temperatures are nearly unchecked, and the cold values can be much lower still, as Si₃N₄'s was at 100 K.", "at_300_k_w_per_m_k": 0.882, "along_x_y_and_z_at_300_k_w_per_m_k": [0.887, 0.87, 0.887], "by_temperature_w_per_m_k": {"100 K": 0.389, "150 K": 0.57, "200 K": 0.708, "250 K": 0.809, "300 K": 0.882, "400 K": 0.973, "500 K": 1.02, "600 K": 1.06}}, "dielectric_response": {"method": "Perturbation theory in r²SCAN+rVV10 by our DFT code, on a shifted 2×2×2 mesh, with the ions' part from the harmonic modes at Γ. One soft mode can dominate that part in a cell.", "known_error": "These weren't themselves checked against measurements. In 356 oxide cells both constants were a median 2% above those of a method in VASP, whose static constant erred by about 25% against measured oxides. That one was 1.6 to 1.8 times too high for five of nine films with much La or Zr, and only 0.4 to 0.6 of the four highest measured constants, those of Nb₂O₅, SrTa₂O₆, LaLuO₃ and a bismuth borate.", "electronic_dielectric_constant": 3.96, "static_dielectric_constant": 17.7, "mean_born_charges_e": {"Al": 3.08, "Hf": 4.92, "O": -2.28, "Si": 3.48, "Zr": 4.96}}, "run_times": ["r²SCAN+rVV10 relaxation, perturbation theory with a field and Allen–Feldman sums in our DFT code (101 atoms): 501 s on 16 vCPUs (AMD EPYC)."]}